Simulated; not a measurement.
{"formula": "BaEuAg2Se2F2", "space_group": "P4mm", "property": "magnetic ordering temperature, exchange couplings and magnons", "method": {"name": "r²SCAN+U (U = 5.4 eV on Eu) linear response, with a classical Monte Carlo", "program": "The DFT code and UppASD 6.0.2"}, "notes": ["These values belong to the calculated collinear order, which may well not be the real one, and another order would have others.", "The spins are turned slightly, with all the electrons free to relax, and the energy is mapped on E = −Σ J e·e over pairs of unit vectors, so a positive J favours parallel spins.", "The model leaves out anisotropy, which can hold a collinear order against a small gain.", "The Curie–Weiss temperature is much rougher than an ordering temperature, and can have the wrong sign where couplings compete.", "A coupling's neighbours are the number of such pairs that an atom of its first site has, on average.", "The remaining notes are on the crystal's structure and ground state.", "r²SCAN can make the volume of a compound of divalent Eu 5% too small.", "r²SCAN can choose the wrong magnetic order in a metal."], "caution": "Some of these results are doubtful; see the notes after them.", "structure": {"cell": {"a": 4.233, "c": 9.423}, "sites": [["Ag", "2c", 0.5, 0, 0], ["Ba", "1a", 0, 0, 0.3541], ["Eu", "1b", 0.5, 0.5, 0.6656], ["Se", "1a", 0, 0, 0.8103], ["Se", "1b", 0.5, 0.5, 0.1925], ["F", "2c", 0.5, 0, 0.5225]], "relaxed_in": "r²SCAN", "starting_structure": "a calculated one from the Open Quantum Materials Database"}, "values": {"curie_temperature_K": null, "mean_field_temperature_K": null, "curie_weiss_temperature_K": -2.4, "model_keeps_the_order": false, "magnon_bandwidth_meV": null, "mean_spins_with_what_they_induce_μB": {"Eu": 7.0}, "chief_couplings": [{"pair": "Eu–Eu", "distance_Å": 4.23, "neighbours": 4, "J_meV": -0.07}, {"pair": "Eu–Eu", "distance_Å": 5.99, "neighbours": 4, "J_meV": -0.08}]}, "ground_state": {"method": "r²SCAN", "program": "dft", "energy_above_hull_meV_per_atom": 20, "magnetic_order": "ferromagnetic", "kind_of_order_is_decided_in_this_method": false}, "notes_on_the_results": {"notes": ["Europium's couplings are weak, so they can be sensitive to the PAW data, to the U, and to the orbitals on which that acts, which here are orthogonalised pseudo-atomic ones.", "In this calculation it is an insulator.", "All of one atom's couplings add up to: Eu −0.62 meV. The model fades them out between 7 and 14 Å, and each sum is of the faded ones, though the chief couplings are given whole.", "Cooled in UppASD, the model ends in another collinear order, 0.47 meV per spin below this order. In that state the Eu–Eu pairs at 4.23 Å that are parallel in this order have a mean cosine of 0.00, and the Eu–Eu pairs at 5.99 Å that are parallel in this order have a mean cosine of −1.00.", "In a classical Monte Carlo (UppASD) the cooled state orders at 0.60 K, against 1.2 K in mean field. Since that state isn't the collinear order that was calculated, neither of its temperatures is given as a value. Couplings from small turns may not hold so far from the calculated order, so they suggest only that turning some spins would lower it. In one direction its order has next to no stiffness, since its layers or chains are hardly coupled or since couplings cancel, and a lone layer or chain of such spins never quite orders. So the Monte Carlo's figure is only an estimate: the temperature at which the order spreads across the finite sample that was simulated, or across one of its layers. Whether and where the real crystal orders would depend on its anisotropy and on quantum fluctuations, which are left out.", "The response is on a k-mesh of 147 points, with a smearing of 0.05 eV.", "The remaining notes are on the crystal's structure and ground state.", "The magnetic order is undecided, since the lowest states are too close to rank with confidence.", "r²SCAN puts europium's filled 4f states too high, which often closes a gap, and then makes its magnetic order unreliable. In that functional the crystal's electrons nearly fill whole bands, so the real one may well be a semiconductor."]}, "run_times": {"this_property": ["r²SCAN+U single point (8 atoms, 100 k-points, spin-polarised, light settings): 18 s on 4 vCPUs (Intel Xeon).", "r²SCAN+U single point with exchange couplings (8 atoms, 147 k-points, spin-polarised): 4.3 min on 4 vCPUs (Intel Xeon).", "UppASD, classical Heisenberg Monte Carlo temperature scan with the model's ground state (1 spin and 39 couplings per cell, supercells of some thousands of spins): 2.2 min on 2 vCPUs (AMD EPYC).", "Together these used 23 vCPU-minutes."]}}